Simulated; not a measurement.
{"material": "amorphous H₃₈N₃₂Si₃₀ at 2.031 g/cm³", "family": "covalent amorphous films", "design": {"base": "Si", "second": "N", "second_percent": 32, "third": "H", "third_percent": 38, "fourth": null, "fourth_percent": 0, "packing": 81}, "nominal_atomic_percent": {"H": 38.0, "N": 32.0, "Si": 30.0}, "method": "One cell of this glass, which learned potentials quenched from the melt and DFT then relaxed. One cell's values scatter about the glass's. Springs hindered gas molecules from forming while it was hot, and where there is Si they also hinder any O from bonding to C or H. The density is an input. So fast a quench leaves far more dangling bonds than a real film has, and the composition may really crystallise or unmix. VASP then calculated the cells in r²SCAN+rVV10 at one k-point, without spin. A cell counts as relaxed if no force is over 0.15 eV/Å. A learned potential proposes how the ions follow a strain or a field, and directions in which it slides are pinned. That can leave one cell's modulus a fifth too high. The moduli are Voigt's averages, an upper bound. Neighbours are counted within 0.4 Å of the sum of their covalent radii but not across four-membered rings, and their means are over the atoms other than hydrogen. The mean bond length averages each kind of bond's median, and leaves out bonds to hydrogen. The formation energy is from the elements' crystals and molecules, whose runs had their own cutoff and k-meshes, with no correction. The electrons' responses are plain r²SCAN's. The spectrum is of independent electrons on a finer mesh, with the empty bands raised by HSE06's shift. The index is at 633 nm, from ε∞ in a finite field, with that spectrum's dispersion. A defect's absorption can pull a cell's index below √ε∞.", "check_against_measurements": {"summary": "Against measurements on deposited films, at their measured densities, this method's mean error, and its root-mean-square error in a change, were: Young's modulus 15% high and 31% (9 cases, and 4 with no value); index 31% high and 76% (10 cases, and 7 with no value); dielectric constant κ 4% low and 23% (13 cases, and 1 with no value). Over amorphous materials of all sorts, they were 1% high and 2% for 50 bond lengths, and 1% high and 13% for 53 coordination numbers. The index did no better than predicting no change. No formation energy or thermal conductivity was compared.", "properties": {"Young's modulus": {"bar": "missed, with an error in a change of 31%, against a bar of 22% and 143% for predicting no change", "least_change_taken_as_resolved": "37%"}, "dielectric constant κ": {"bar": "missed, with an error in a change of 23%, against a bar of 15% and 40% for predicting no change", "least_change_taken_as_resolved": "27%"}, "mean bond length": {"bar": "missed, with an error in a change of 2.7% among films, against a bar of 2% and 22% for predicting no change", "least_change_taken_as_resolved": "4%"}, "mean coordination number": {"bar": "missed, with an error in a change of 13% (15% among films), against a bar of 10% and 69% for predicting no change", "least_change_taken_as_resolved": "17%"}}, "failed": {"refractive index": "an error in a change of 76%, against a bar of 3.5% and 18% for predicting no change"}}, "atoms_in_the_cell": {"H": 51, "N": 43, "Si": 41}, "density_g_per_cm3": 2.031, "youngs_modulus_gpa": 69.198, "mean_coordination": 3.512, "mean_bond_length_angstrom": 1.73, "formation_energy_ev_per_atom": -0.645, "pressure_gpa": 0.972, "static_dielectric_constant": 5.434, "refractive_index": 1.829, "bulk_modulus_gpa": 50.716, "shear_modulus_gpa": 27.188, "electronic_dielectric_constant": 3.243, "hse06_gap_between_levels_at_gamma_ev": 3.148, "failures": [], "structure_from_the_learned_potential": {"cubic_cell_side_angstrom": 11.386, "positions_angstrom": {"H": [[6.973, 11.178, 0.359], [4.866, 7.209, 11.049], [8.237, 6.888, 6.117], [0.796, 7.168, 9.469], [5.838, 3.742, 3.765], [10.369, 0.717, 6.003], [10.21, 9.529, 2.589], [8.42, 10.835, 5.153], [9.697, 3.923, 2.612], [7.247, 7.297, 11.041], [9.91, 2.969, 5.836], [7.874, 7.418, 8.265], [0.002, 1.977, 4.197], [3.967, 4.744, 6.71], [9.907, 4.078, 9.142], [9.798, 6.092, 7.592], [2.258, 9.936, 8.704], [9.197, 9.552, 0.499], [5.073, 1.715, 5.348], [11.066, 2.393, 8.012], [2.829, 4.891, 9.027], [3.769, 2.451, 6.421], [7.073, 3.252, 1.72], [5.941, 5.816, 2.175], [3.55, 1.884, 4.142], [10.632, 6.044, 5.528], [6.295, 5.051, 6.114], [8.443, 4.379, 7.074], [2.526, 6.007, 11.173], [9.982, 1.67, 3.007], [3.359, 7.469, 8.372], [5.664, 8.719, 6.818], [3.697, 7.696, 3.984], [1.477, 4.723, 4.677], [4.596, 9.841, 0.841], [2.974, 10.609, 4.41], [3.179, 10.498, 6.5], [6.48, 11.185, 5.609], [5.694, 8.15, 2.671], [3.749, 4.866, 3.963], [8.028, 10.224, 8.393], [1.359, 6.443, 7.235], [8.926, 8.262, 1.646], [7.576, 10.822, 2.003], [7.305, 8.892, 5.247], [8.113, 4.069, 4.698], [3.426, 7.108, 6.138], [5.515, 6.541, 4.453], [10.271, 8.7, 6.715], [4.915, 3.077, 8.588], [1.947, 8.807, 7.032]], "N": [[0.228, 11.245, 8.518], [2.025, 6.236, 2.535], [4.806, 4.537, 10.866], [4.498, 10.562, 9.74], [5.934, 0.669, 8.358], [0.384, 7.643, 0.662], [0.378, 10.763, 4.242], [2.317, 0.552, 2.296], [2.0, 9.071, 2.571], [9.663, 7.053, 10.027], [7.903, 6.949, 3.56], [1.814, 0.505, 10.734], [9.93, 8.46, 4.885], [8.089, 2.159, 9.221], [3.772, 11.21, 6.919], [8.891, 10.945, 4.266], [2.534, 3.308, 11.196], [4.835, 7.993, 10.408], [11.117, 9.488, 10.129], [5.794, 3.547, 8.327], [0.162, 4.791, 0.993], [2.312, 9.329, 11.05], [4.411, 1.798, 10.466], [7.655, 4.919, 10.082], [0.287, 10.518, 1.117], [7.396, 2.133, 6.373], [9.727, 0.524, 11.002], [1.391, 1.245, 6.264], [4.62, 2.483, 1.845], [2.291, 1.875, 8.471], [9.322, 3.212, 0.143], [5.414, 8.98, 7.769], [2.123, 3.388, 2.532], [1.263, 7.546, 4.845], [8.89, 5.832, 1.049], [5.494, 6.061, 8.516], [9.4, 1.285, 2.265], [0.29, 2.005, 0.995], [10.199, 8.669, 7.736], [6.859, 1.403, 3.571], [6.921, 0.378, 10.918], [8.771, 10.747, 8.843], [10.671, 6.64, 2.962]], "Si": [[0.486, 6.317, 1.752], [6.431, 1.229, 5.233], [9.342, 7.282, 8.316], [4.36, 3.015, 0.251], [2.018, 7.476, 6.409], [0.695, 1.343, 7.878], [8.517, 3.416, 5.955], [10.253, 9.925, 3.974], [2.355, 4.802, 3.487], [1.415, 10.398, 9.793], [10.36, 10.12, 8.619], [4.904, 10.618, 8.054], [4.785, 7.646, 8.736], [8.14, 0.395, 2.971], [8.781, 3.574, 9.937], [0.175, 0.85, 5.147], [3.153, 2.008, 2.747], [9.09, 6.982, 2.313], [8.347, 6.34, 10.892], [2.325, 7.666, 3.49], [9.989, 1.762, 0.746], [11.206, 7.713, 10.419], [9.831, 4.428, 1.24], [6.21, 6.857, 3.19], [2.704, 1.765, 10.089], [10.325, 10.366, 0.078], [2.959, 1.354, 6.936], [1.216, 0.554, 0.953], [4.012, 9.423, 10.934], [8.36, 0.586, 9.974], [6.133, 2.737, 2.725], [6.879, 2.047, 7.998], [5.472, 0.525, 10.053], [1.318, 9.078, 1.008], [1.192, 3.428, 1.098], [3.098, 4.862, 10.468], [5.334, 4.929, 7.204], [11.011, 7.114, 4.59], [1.904, 10.6, 3.405], [8.303, 7.83, 4.995], [6.019, 4.846, 9.652]]}}, "structure_relaxed_by_dft": {"cubic_cell_side_angstrom": 11.386, "positions_angstrom": {"H": [[6.906, 11.243, 0.395], [4.676, 7.159, 11.036], [8.436, 6.808, 6.134], [0.788, 7.228, 9.431], [5.584, 3.391, 4.193], [10.414, 0.778, 5.879], [10.378, 9.402, 2.601], [8.493, 10.715, 5.103], [9.592, 3.967, 2.662], [7.211, 7.368, 11.04], [9.721, 2.859, 5.569], [7.864, 7.373, 8.213], [0.145, 2.006, 4.104], [3.917, 4.722, 6.754], [9.854, 4.044, 9.167], [9.871, 6.096, 7.607], [2.191, 9.885, 8.678], [9.186, 9.524, 0.491], [5.01, 1.237, 5.33], [11.141, 2.465, 7.968], [2.95, 4.931, 8.957], [3.923, 2.348, 6.432], [7.118, 3.555, 2.325], [5.797, 5.871, 2.584], [3.443, 1.997, 4.056], [10.741, 5.997, 5.524], [6.248, 5.043, 6.151], [8.501, 4.3, 7.062], [2.42, 5.949, 11.075], [9.95, 1.724, 3.015], [3.353, 7.45, 8.308], [5.709, 8.697, 6.874], [3.778, 7.65, 3.828], [1.249, 4.621, 4.373], [4.538, 9.831, 0.858], [3.096, 10.634, 4.325], [3.134, 10.403, 6.525], [6.736, 11.041, 5.735], [5.796, 8.29, 2.665], [3.607, 4.873, 3.989], [8.003, 10.193, 8.402], [1.537, 6.391, 7.179], [8.946, 8.334, 1.659], [7.613, 10.827, 1.945], [7.493, 8.903, 5.498], [7.888, 4.144, 4.729], [3.574, 7.204, 6.07], [5.651, 7.025, 4.724], [10.361, 8.677, 6.729], [4.863, 3.09, 8.668], [1.984, 8.782, 7.005]], "N": [[0.201, 11.28, 8.468], [2.014, 6.259, 2.431], [4.715, 4.578, 10.899], [4.407, 10.546, 9.729], [5.85, 0.67, 8.367], [0.327, 7.689, 0.64], [0.472, 10.784, 4.211], [2.336, 0.582, 2.223], [2.003, 9.085, 2.535], [9.641, 7.103, 10.027], [7.956, 7.075, 3.618], [1.757, 0.543, 10.7], [10.08, 8.441, 4.929], [8.037, 2.156, 9.226], [3.758, 11.113, 6.899], [8.957, 10.827, 4.21], [2.114, 3.363, 10.851], [4.736, 7.969, 10.424], [11.086, 9.542, 10.108], [5.741, 3.546, 8.371], [0.07, 4.811, 1.012], [2.257, 9.37, 11.038], [4.352, 1.821, 10.562], [7.652, 4.989, 10.066], [0.245, 10.548, 1.1], [7.256, 2.142, 6.394], [9.634, 0.535, 11.017], [1.449, 1.237, 6.242], [4.795, 2.435, 1.88], [2.357, 1.785, 8.453], [9.266, 3.236, 0.18], [5.429, 8.954, 7.817], [2.219, 3.433, 2.244], [1.38, 7.484, 4.792], [8.851, 5.898, 1.074], [5.487, 6.052, 8.547], [9.387, 1.288, 2.284], [0.229, 2.016, 1.0], [10.17, 8.686, 7.734], [6.919, 1.301, 3.674], [6.838, 0.223, 10.839], [8.737, 10.76, 8.816], [10.686, 6.678, 2.951]], "Si": [[0.458, 6.337, 1.697], [6.445, 1.049, 5.302], [9.338, 7.276, 8.31], [5.351, 2.943, 0.201], [2.141, 7.462, 6.358], [0.745, 1.375, 7.854], [8.382, 3.385, 5.899], [10.378, 9.888, 3.966], [2.29, 4.763, 3.315], [1.396, 10.451, 9.77], [10.335, 10.164, 8.588], [4.876, 10.581, 8.069], [4.765, 7.611, 8.753], [8.165, 0.347, 2.98], [8.704, 3.582, 9.973], [0.273, 0.891, 5.082], [3.242, 2.066, 2.59], [9.101, 7.05, 2.331], [8.309, 6.394, 10.894], [2.378, 7.648, 3.391], [9.943, 1.778, 0.755], [11.188, 7.758, 10.388], [9.752, 4.457, 1.281], [6.24, 7.053, 3.36], [2.67, 1.866, 10.126], [10.279, 10.391, 0.07], [3.021, 1.301, 6.931], [1.182, 0.588, 0.92], [3.959, 9.418, 10.938], [8.274, 0.575, 9.964], [6.107, 2.703, 2.979], [6.79, 2.062, 8.036], [5.349, 0.536, 10.072], [1.275, 9.115, 0.991], [1.141, 3.456, 0.89], [3.044, 4.771, 10.432], [5.287, 4.923, 7.259], [11.111, 7.071, 4.579], [1.993, 10.641, 3.34], [8.446, 7.846, 5.088], [5.968, 4.832, 9.754]]}}, "run_times": ["melt and quenches on learned NEPs in LAMMPS, and an anneal on PET-MAD-S 1.6, 6 runs (134 to 137 atoms): 7,735 to 9,800 s each on 4 vCPUs (AMD EPYC).", "r²SCAN+rVV10 relaxation in VASP, 6 runs (134 to 137 atoms): 1,098 to 2,842 s each on 16 vCPUs (AMD EPYC).", "r²SCAN response to a field in VASP, 4 runs (135 to 137 atoms): 641 to 1,452 s each on 16 vCPUs (AMD EPYC, Intel Xeon).", "r²SCAN+rVV10 force constants in VASP, 4 runs (135 to 137 atoms): 590 to 1,271 s each on 16 vCPUs (AMD EPYC, Intel Xeon).", "r²SCAN+rVV10 elastic constants in VASP, 6 runs (134 to 137 atoms): 791 to 1,613 s each on 16 vCPUs (AMD EPYC, Intel Xeon).", "HSE06 levels in VASP, 4 runs (135 to 137 atoms): 125 to 250 s each on 16 vCPUs (AMD EPYC, Intel Xeon).", "r²SCAN optical spectrum in VASP, 4 runs (135 to 137 atoms): 370 to 720 s each on 16 vCPUs (AMD EPYC, Intel Xeon)."]}